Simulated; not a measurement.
{"formula": "K4IrO4", "space_group": "C2/m", "property": "band gap", "method": {"name": "HSE06, without phonons or spin–orbit coupling", "program": "dft", "known_error": "In our one test on a magnet of a 4d or 5d metal HSE06's gap was about 2 eV wider than the measured one, and in 44 magnetic insulators of 3d metals it missed by 0.7 eV on average."}, "notes": ["Whether the gap is direct is judged in the zone of the magnetic cell, which is twice as large as the crystal's primitive cell and folds its bands.", "Spin–orbit coupling, which is left out, may change this gap.", "The remaining notes are on the crystal's structure and ground state.", "The magnetic orders were compared without spin–orbit coupling, which is strong on Ir, and can change which is lowest.", "r²SCAN can choose the wrong magnetic order, or give one to a crystal that really has none."], "structure": {"cell": {"a": 9.13, "b": 6.313, "c": 6.134, "beta": 105.58}, "sites": [["K", "4i", 0.192, 0, 0.586], ["K", "4i", 0.3783, 0, 0.1382], ["Ir", "2a", 0, 0, 0], ["O", "8j", 0.1102, 0.2137, 0.1993]], "relaxed_in": "r²SCAN", "starting_structure": "a calculated one from the Materials Project"}, "values": {"band_gap_eV": 2.4, "gap_type": "indirect", "least_direct_gap_eV": 2.45, "band_gap_with_spin_orbit_eV": null}, "ground_state": {"method": "r²SCAN", "program": "dft", "energy_above_hull_meV_per_atom": 0, "band_gap_eV": 1.07, "band_gap_with_spin_orbit_eV": 0.95, "magnetic_order": "antiferromagnetic"}, "notes_on_the_results": {"notes": ["HSE06 with spin–orbit coupling isn't set up here for magnets. The change that the coupling makes in r²SCAN would leave a gap of 2.28 eV, but what it does to this partly filled shell there needn't hold in HSE06."]}, "run_times": {"this_property": ["HSE06 single point with band energies (18 atoms, 24 k-points, bands at 5 k-points, spin-polarised): 47 s on 16 vCPUs (AMD EPYC)."]}}